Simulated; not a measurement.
{"formula": "K2BaZn2O4", "space_group": "C2/m", "property": "orbital make-up of the electronic states", "method": {"name": "r²SCAN, with Löwdin's projections of the states", "program": "our DFT code", "known_error": "In our tests on 61 crystals, our DFT code and VASP agreed within 0.05 eV on a centre and 1 point on a share nine times in ten, but another choice of orbitals often changes a share by 10 to 60% of itself, and typically moves a centre by 0.1 eV, or by 0.3 for an early metal's d and 0.7 for a metal's p."}, "notes": ["Our DFT code projects the states on free atoms' orbitals, made orthogonal by Löwdin's method, and our own script averages over energy, so counts and shares are approximate.", "A shell's centre is the mean energy of the middle 80% of its filled states, over all its element's atoms, and its marks are the means around their 10% and 90% points. Its count includes its share of the bonds, so a formally empty shell has one too.", "What a shell has below the lowest energy that is counted, as in the 2s bands of N, O and F, is left out, so its count can be short.", "In our tests against measurement (in arXiv:1505.05245 and arXiv:2007.11150), r²SCAN put the d states of Zn and Cd 1.6 to 3.2 eV too high.", "The shares of the highest filled and the lowest empty state are means over any states that are degenerate with them. Those within 0.3 eV can differ, since a flatter band nearby can outweigh that state.", "The empty d shell of Ba is projected on for the shares, and not for the counts.", "The d shell of Ba is wide enough to take in part of the neighbours' states, so its weight in the filled states can be too high.", "These states are calculated without spin–orbit coupling, which would split Ba 5p.", "The remaining notes are on the crystal's structure and ground state.", "The gap of an oxide of Zn, Cd, In or tetravalent Sn in r²SCAN is often half the real one."], "caution": "Some of these results are doubtful; see the notes after them.", "structure": {"cell": {"a": 12.324, "b": 3.692, "c": 9.246, "beta": 129.55}, "sites": [["K", "4i", 0.1621, 0, 0.763], ["Ba", "2a", 0, 0, 0], ["Zn", "4i", 0.3596, 0, 0.6243], ["O", "4i", 0.2313, 0, 0.3568], ["O", "4i", 0.4505, 0, 0.1586]], "relaxed_in": "r²SCAN", "starting_structure": "a calculated one from the Alexandria database"}, "values": {"filled_shells": {"K 3p": {"electrons_per_atom": 6.0, "centre_eV": -12.84, "lower_mark_eV": -13.1, "upper_mark_eV": -12.7}, "Ba 5p": {"electrons_per_atom": 5.9, "centre_eV": -10.67, "lower_mark_eV": -11.0, "upper_mark_eV": -9.2}, "Zn 3d": {"electrons_per_atom": 9.9, "centre_eV": -5.02, "lower_mark_eV": -5.4, "upper_mark_eV": -3.4}, "O 2p": {"electrons_per_atom": 5.4, "centre_eV": -1.44, "lower_mark_eV": -4.2, "upper_mark_eV": -0.2}}, "shares_within_0.3_eV_of_the_valence_band_top_percent": {"O 2p": 86, "Zn 3d": 7, "Ba 5d": 1, "the rest": 5}, "shares_within_0.3_eV_of_the_conduction_band_bottom_percent": {"O 2p": 10, "Ba 5d": 3, "Zn 3d": 2, "the rest": 85}, "shares_of_the_highest_filled_state_percent": {"O 2p": 87, "Zn 3d": 7, "the rest": 6}, "shares_of_the_lowest_empty_state_percent": {"O 2p": 7, "Ba 5d": 3, "Zn 3d": 2, "the rest": 88}}, "ground_state": {"method": "r²SCAN", "program": "our DFT code", "energy_above_hull_meV_per_atom": 49, "magnetic_order": "none"}, "notes_on_the_results": {"notes": ["Energies are from the valence-band top, and states are counted down to −12 eV, or −17 for K 3p, Ba 5p and Zn 3d. A shell may have gaps between its marks, so its centre is a mean and needn't be a level. Weight in a distant band can pull a mark far out, and the centre too.", "The highest energy at which K 3p holds most of the states is −12.60 eV, and the next band begins 1.50 eV above that. The highest energy at which Ba 5p holds most of the states is −10.25 eV, and the next band begins 4.80 eV above that.", "The rest of the states lies in shells that aren't named, such as most elements' outer s, or in no orbital, as between the atoms. At the conduction-band bottom it is so large that the named shells are a poor description. Most metals' empty p shells aren't projected on, so their neighbours' counts and shares take in part of that weight."]}, "run_times": {"this_property": ["Our DFT code, r²SCAN single point with density of states, 2 runs (9 atoms, 7×7×7 k-mesh, 16×16×16 k-mesh for the density of states): 57 to 79 s each on 16 vCPUs (Intel Xeon).", "Of these, the runs added for the analysis of the shells (methods run: r²SCAN) used 21 vCPU-minutes.", "Of these, the runs added for the analysis of the band edges (methods run: r²SCAN) used 15 vCPU-minutes.", "A calculation may also rest on runs that weren't added for it."]}}